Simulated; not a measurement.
{"series": "ScI*, on the clean faces of conductors", "what_changes": "the face", "about": "These values are gathered from the members' own records, and the series may have further members that aren't given here. A pair of members is compared in the methods that have both. The methods disagree on it if two put it in opposite orders, each by more than any stated margin, and it's otherwise too close to tell if one is within that margin. Signs are counted likewise. A percentage is null where the mean size is within the margin. Agreement between methods doesn't show that they're right.", "quantities": [{"quantity": "the energy of Sc(solid) + HI(g) → ScI* + 0.5 H2(g), in eV", "methods_and_checks": ["Plane-wave PAW DFT. rev-vdW-DF2 made the structures and vibrations, from starts that learned potentials proposed, and r²SCAN+rVV10, optB88-vdW and RPBE are single points on those structures. optB88-vdW is close kin to rev-vdW-DF2, so their agreement shows little, and RPBE has no dispersion, so it binds large fragments too weakly. A star marks what is adsorbed. Each fragment is alone in its cell on a clean face, where a film that grows is crowded and rough. Energies are electronic, with no zero-point energy unless they say so. Against 9 binding energies of H, O and small molecules on Ru, Rh and Ir, derived from measurements, the mean absolute error was 0.33 eV (29% of the mean size) in rev-vdW-DF2, 0.49 (43%) in r²SCAN+rVV10, 0.33 (29%) in optB88-vdW and 0.29 (25%) in RPBE. In rev-vdW-DF2, all of them were too strong. RPBE's error is mostly that of NH₃ and two alkanes, which it binds too weakly or not at all. In rev-vdW-DF2, 7 differences between them of over 0.2 eV (0.61 on average) were 25% off, and 100% had the right sign. So rev-vdW-DF2 missed our pass mark (0.2 eV and 25%, with differences under 50% off and 85% right in sign). Trends between faces are barely tested. No measured case had a halogen, a precursor or a large ligand, or was on Mo or a compound. In all 26 whole reactions that were checked against tabulated enthalpies (of metal halides, carbonyls and RuO₄), all four methods put the way from the gaseous precursor to the film too far uphill, by a mean 1.6 to 1.9 eV a molecule (47% to 57% of the mean size). Their spread doesn't show this error, and how it's shared among the steps is unknown."], "members": [{"member": "Al₃Sc(111)", "rev-vdW-DF2": -2.33, "r²SCAN+rVV10": -2.54, "optB88-vdW": -2.4, "RPBE": -1.99}, {"member": "ScSi(010)", "rev-vdW-DF2": -1.71, "r²SCAN+rVV10": -1.98, "optB88-vdW": -1.84, "RPBE": -1.4}], "agreement": {"margin": 0.05, "all methods but RPBE": {"on_each_member's_sign": {"agree": 2, "disagree": 0}, "on_each_pair's_order": {"agree": 1, "disagree": 0}}, "all methods": {"on_each_member's_sign": {"agree": 2, "disagree": 0}, "on_each_pair's_order": {"agree": 1, "disagree": 0}}, "r²SCAN+rVV10 against rev-vdW-DF2": {"on_each_member's_sign": {"agree": 2, "disagree": 0}, "on_each_pair's_order": {"agree": 1, "disagree": 0}, "mean_difference": -0.24, "mean_absolute_difference_as_percent_of_the_mean_size": 11.9, "mean_absolute_difference_in_changes_between_members_as_percent_of_their_mean_size": 9.7}, "optB88-vdW against rev-vdW-DF2": {"on_each_member's_sign": {"agree": 2, "disagree": 0}, "on_each_pair's_order": {"agree": 1, "disagree": 0}, "mean_difference": -0.1, "mean_absolute_difference_as_percent_of_the_mean_size": 5.0, "mean_absolute_difference_in_changes_between_members_as_percent_of_their_mean_size": 9.7}, "RPBE against rev-vdW-DF2": {"on_each_member's_sign": {"agree": 2, "disagree": 0}, "on_each_pair's_order": {"agree": 1, "disagree": 0}, "mean_difference": 0.325, "mean_absolute_difference_as_percent_of_the_mean_size": 16.1, "mean_absolute_difference_in_changes_between_members_as_percent_of_their_mean_size": 4.8}}}]}